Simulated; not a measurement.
{"formula": "W6Fe7", "space_group": "R-3m", "property": "surface energy and work function", "of": {"face": "(0 1 -1 2)", "termination": "half a plane of Fe, with W at 0.38 Å, Fe at 0.72 Å and W2Fe2 at 1.26 Å beneath it as cut"}, "method": {"name": "r²SCAN on a slab", "program": "dft", "known_error": "In our r²SCAN tests on four faces of Fe and Ni, work functions were 0.25 to 1.0 eV too low, and Fe's mean surface energy matched measurement; other magnets' are untested."}, "notes": ["The slab was started in the crystal's magnetic order, and no other was tried at the face.", "The surface stress is rough: in our test on one face of a metal, it went from 0.8 to 1.9 N/m with the mesh and the thickness.", "The moments are sizes, for each element's outermost atoms, however deep those lie. Each is within a sphere whose radius is about 0.4 of its atom's shortest bond, so a change in that bond at the face changes the value by that alone.", "The cut leaves half of one plane on each side, and a face that ends in a whole plane can have very different values.", "The slab is bare and stoichiometric. A learned potential (PET-OMat) chose its cut and starting positions, from which r²SCAN relaxed it. A reconstruction may have been missed, and no other thickness was tried.", "The values leave out spin–orbit coupling.", "The remaining notes are on the crystal's structure and ground state.", "r²SCAN puts the magnetic metals Cr, Fe and Co too low in energy beside many of their compounds, so one that has been made can seem unstable, most of all where that element is among its competing phases.", "r²SCAN can give a metal moments that are too large, or that the real one lacks, and can choose the wrong order."], "values": {"surface_energy_J_per_m2": 3.17, "work_function_eV": 4.44, "tensile_surface_stress_averaged_over_directions_N_per_m": 2.8, "outer_atoms_move_out_from_slab_middle_A": {"Fe": -0.05}, "moment_within_spheres_of_topmost_atoms_μB": {"Fe": 3.04}, "their_moment_within_spheres_in_the_crystal_μB": {"Fe": 2.63}}, "structure": {"cell": {"a": 4.777, "c": 26.122}, "sites": [["W", "6c", 0, 0, 0.1679], ["W", "6c", 0, 0, 0.3487], ["W", "6c", 0, 0, 0.4521], ["Fe", "3a", 0, 0, 0], ["Fe", "18h", 0.1656, 0.8344, 0.7429]], "relaxed_in": "r²SCAN", "starting_structure": "a calculated one from the Materials Project", "slab": {"atoms": 78, "thickness_A": 11.8, "surface_cell": {"a": 4.78, "b": 18.27, "gamma": 90.0}}}, "ground_state": {"method": "r²SCAN", "program": "dft", "energy_above_hull_meV_per_atom": 129, "magnetic_order": "antiferromagnetic"}, "notes_on_the_results": {"notes": ["The cut breaks 29.8 W–Fe (2.63 to 2.87 Å), 20.6 W–W (2.50 to 3.04 Å) and 16.0 Fe–Fe (2.40 to 2.43 Å) bonds per nm², for the two new faces together.", "Another cut of this face gives 3.0 J/m²."]}, "run_times": {"this_property": ["The learned potential PET-OMat, first guess at the structure, which DFT may not use (26 atoms): 9 s on 4 vCPUs (Intel Xeon).", "The learned potential PET-OMat, screening and relaxations of candidate slabs, 3 runs (at most 96 atoms): from 67 s (1 face) to 3.5 min (6 faces) on 16 vCPUs, summing to 6.0 min.", "r²SCAN relaxation in a fixed cell (26 atoms, 64 k-points, spin-polarised, cell with vacuum, 6 steps): 2.5 min on 4 vCPUs (Intel Xeon 6975P-C).", "r²SCAN relaxation in a fixed cell (78 atoms, 24 k-points, spin-polarised, cell with vacuum, 6 steps): 12 s on one H100 GPU.", "r²SCAN relaxation in a fixed cell, 4 runs (78 atoms, spin-polarised, cell with vacuum): from 5.2 min (16 k-points, 6 steps) to 13 min (24 k-points, 6 steps) on 16 vCPUs, summing to 38 min.", "r²SCAN single point, 2 runs (26 atoms, spin-polarised): 3.0 min (144 k-points, cell with vacuum) and 3.9 min (576 k-points) on 4 vCPUs (Intel Xeon 6975P-C).", "r²SCAN single point, 5 runs (78 atoms, spin-polarised, cell with vacuum): from 3.5 min (36 k-points) to 16 min (48 k-points) on 16 vCPUs, summing to 48 min.", "r²SCAN single point, 2 runs (26 atoms, spin-polarised): 8 s (612 k-points) and 9 s (768 k-points) on one H100 GPU.", "Together these used 25 vCPU-hours and 29 s of an H100.", "These runs were for 6 cuts of its faces together."]}}